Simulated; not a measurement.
{"formula": "GeSi", "crystal": "ordered SiGe", "space_group": "F-43m", "property": "how much a point defect lowers the lattice thermal conductivity", "of": {"defect": "C between the atoms", "charge": 1, "unpaired_electrons": 1, "masses_amu": {"C": 12.0}, "1e20_per_cm3_as_percent_of_the_atoms": 0.21}, "series": ["Defects between the atoms in ordered SiGe, at a charge of +1, as scatterers of heat", "C between the atoms in ordered SiGe, at each charge, as a scatterer of heat", "C between the atoms in different crystals, at a charge of +1, as a scatterer of heat"], "method": {"programs": "VASP 6.6.1 for the forces, phono3py 4.13 for three-phonon scattering and the Boltzmann equation, FourPhonon 1.3 for four-phonon scattering, and our own scripts for the sum over the three lowest branches, isotope scattering (by Tamura's formula), relaxations, force constants and T-matrix", "steps": ["The defect's spin and starting structure were taken from a separate search of ours in VASP, among several structures. By that search's energies in r²SCAN, set against HSE06's band edges, this is its stable charge for Fermi levels from 0 to 0.36 eV above the valence-band top, in a gap of 1.09 eV.", "It was relaxed in r²SCAN in supercells of 64 and 216 sites, and from r²SCAN's structure in HSE06 and in PBEsol in 64, each at that method's own lattice constants, in a uniform background charge, with its spin held. Since one k-point can distort a defect in the small supercell, r²SCAN relaxed it there with 4 symmetric ones, and the force that one alone then leaves was taken out of the other two methods' relaxations. Its distances and stretching constants are given for the large supercell in r²SCAN, and for the small one in the other two. ", "In each of those, force constants were calculated for the guest and its first neighbours, and for any far-moved or spin-bearing atoms and their neighbours, by moves of ±0.02 Å, with symmetry used for equivalent atoms. In r²SCAN's small supercell that was done for the nearest 16 atoms, out to about the second neighbours, and every method takes the outer ones' part from there. HSE06 and PBEsol take the change from the small supercell to the large one from r²SCAN. Further out, to about 11 Å, the change in the force constants comes from the defect's strain and the pure crystal's third-order constants.", "Each phonon's rate of scattering is the T-matrix's, which holds to all orders for one defect in an endless crystal (after Mingo and others, 2010). It's averaged over the defect's orientations, multiplied by the concentration, and added to the phonon's other rates. A rate that is given for a frequency is a weighted mean over the phonons within about 12% of it, each scaled to it as the fourth power (or within about 20% and as the square, for the pure crystal's). So near a sharp resonance it can be far from the rate at that very frequency. Mass and bonds interfere, so their separate parts don't add up to the whole. A resonance here is a frequency at which one scattering channel's phase shift rises through an odd multiple of π/2, where that channel scatters as strongly as it can. It may be sharp or very broad, and is counted only if the shift goes on by at least 0.1π before it falls back. The shifts are found with the crystal's spectrum smoothed over about 0.2% of its highest frequency, so a resonance that needs a sharper feature of that spectrum, such as a flat band's edge, isn't counted. In 200 tests on coarser grids of frequencies and wavevectors, 96% gave the same result within 3%. In the others the lowest resonance moved by up to 60%, or was found on only one grid.", "The pure crystal was relaxed in each method, at 0 K and with no thermal expansion. HSE06's was relaxed in r²SCAN with the hybrid's change in the forces and stress added, as found in a supercell of 64 atoms.", "Its harmonic force constants come from moving each atom by ±0.02 Å, in r²SCAN in a supercell of 216 atoms. HSE06's and PBEsol's are those, plus the method's own difference from r²SCAN in 64 atoms. Each supercell has one k-point, away from Γ, and a cutoff of 420 eV. The host's Ge has its d shell in the PAW core. The dipoles' long-range part has VASP's Born charges in PBEsol, and the electronic permittivity in r²SCAN from our DFT code.", "Its third- and fourth-order constants were fitted to the forces in small, randomly shaken supercells, in r²SCAN and in PBEsol. HSE06 has no fit of its own. It takes r²SCAN's, with the third order multiplied by 1.01, the ratio of the two methods' cubic forces in one shaken supercell.", "The conductivity is the lattice's alone, with three-phonon, four-phonon and natural isotope scattering, and is a mean over directions unless one is named. Relaxation times were summed over a mesh of 29,791 wavevectors, except in the three lowest branches, which our own script summed over 6,000 distinct ones that crowd towards Γ. There the three- and four-phonon rates are interpolated, with the three-phonon ones near Γ calculated on meshes two and four times as fine. For longer waves than were calculated, both are taken to fall as the square of the frequency. What the full solution of the Boltzmann equation adds to the relaxation times' result was taken from a mesh of 9,261 wavevectors, and the tunnelling between branches was added."], "known_error": "This method missed our pass mark against measurements at 300 K. For 11 impurities that give few free carriers, r²SCAN's added thermal resistivity is typically off by a factor of 1.6, either way, where the mark was 1.5. The worst three are off by 2.5 to 3, and the conductivity itself typically by 22%. Of 21 pairs of their samples that differ clearly, 15 are in the right order. A twelfth impurity gave no result. No interstitial is in that check. It's much worse for dopants that give free carriers. For five in Si, 3C-SiC and GaN, the measured added resistivity is typically four times r²SCAN's, and can be far more, probably because the carriers' own scattering is left out. So these values aren't those of a crystal with that many free carriers. The change in the force constants is cut off beyond the nearest atoms, in every method alike. Against r²SCAN's own forces for a frozen sound wave, on ten dopants, that put the bonds' part of the scattering off by about 10% in the middle of the acoustic band, and by a typical factor of 1.5 (2.7 at worst) at the lowest frequencies tested, either way. Against published calculations of 12 defects, r²SCAN's added resistivity is within 40% for nine. For three shallow dopants it's about two to four times smaller than theirs, which we haven't explained."}, "results": {"r²SCAN": {"mean_conductivity_at_300_K_without_free_carriers_W_per_m_K": {"pure": 128, "1e17 per cm³": 127, "1e18 per cm³": 121, "1e19 per cm³": 93.6, "1e20 per cm³": 47.4, "1e21 per cm³": 18.7}, "defects_per_cm3_that_lower_it_by": {"a tenth": 2.2e+18, "half": 4.3e+19}, "with_1e20_defects_per_cm3": {"fall_at_300_K_percent": 63, "added_thermal_resistivity_at_300_K_m_K_per_kW": 13, "conductivity_at_300_K_with_part_of_the_scattering_W_per_m_K": {"the change of the bonds alone, as if the guest had no mass": 47.7}, "other_conductivities_W_per_m_K": {"at 200 K": {"pure": 194, "with_defects": 66.8}, "at 400 K": {"pure": 95.0, "with_defects": 38.5}, "at 600 K": {"pure": 61.1, "with_defects": 28.8}, "with boundaries that limit free paths to 20 nm, at 300 K": {"pure": 10.5, "with_defects": 7.79}, "with boundaries that limit free paths to 100 nm, at 300 K": {"pure": 29.5, "with_defects": 15.5}, "with boundaries that limit free paths to 1000 nm, at 300 K": {"pure": 73.1, "with_defects": 26.1}}, "below_which_half_of_the_heat_is_carried_by_relaxation_times_at_300_K": {"frequency_THz": {"pure": 2.1}, "free_path_nm": {"pure": 780}}, "mean_scattering_rates_of_phonons_at_300_K_per_ns": {"0.5 THz": {"by_the_defects": 0.032, "by_their_bonds_alone": 0.032, "in_the_pure_crystal": 0.74}, "1 THz": {"by_the_defects": 0.65, "by_their_bonds_alone": 0.64, "in_the_pure_crystal": 1.9}, "1.5 THz": {"by_the_defects": 6.3, "by_their_bonds_alone": 6.2, "in_the_pure_crystal": 2.6}, "2 THz": {"by_the_defects": 81, "by_their_bonds_alone": 79, "in_the_pure_crystal": 4.0}, "3 THz": {"by_the_defects": 70, "by_their_bonds_alone": 66, "in_the_pure_crystal": 22}, "4 THz": {"by_the_defects": 56, "by_their_bonds_alone": 56, "in_the_pure_crystal": 33}}}, "lowest_resonance": {"frequency_THz": 2.1}, "the_guest's_neighbours": [{"to": "2 Si", "distance_Å": 1.84, "stretching_constant_eV_per_Å2": 13.8}, {"to": "1 Ge", "distance_Å": 1.88, "stretching_constant_eV_per_Å2": 16.4}], "principal_stiffnesses_against_moving_that_atom_alone_eV_per_Å2": {"C": [3.5, 21.3, 28.5]}}, "HSE06": {"mean_conductivity_at_300_K_without_free_carriers_W_per_m_K": {"pure": 133, "1e17 per cm³": 132, "1e18 per cm³": 126, "1e19 per cm³": 96.7, "1e20 per cm³": 49.2, "1e21 per cm³": 19.5}, "defects_per_cm3_that_lower_it_by": {"a tenth": 2e+18, "half": 4.2e+19}, "with_1e20_defects_per_cm3": {"fall_at_300_K_percent": 63, "added_thermal_resistivity_at_300_K_m_K_per_kW": 13, "conductivity_at_300_K_with_part_of_the_scattering_W_per_m_K": {"the change of the bonds alone, as if the guest had no mass": 49.4}, "other_conductivities_W_per_m_K": {"at 200 K": {"pure": 203, "with_defects": 69.6}, "at 400 K": {"pure": 99.5, "with_defects": 39.8}, "at 600 K": {"pure": 64.4, "with_defects": 30.0}, "with boundaries that limit free paths to 20 nm, at 300 K": {"pure": 10.7, "with_defects": 7.96}, "with boundaries that limit free paths to 100 nm, at 300 K": {"pure": 30.5, "with_defects": 15.8}, "with boundaries that limit free paths to 1000 nm, at 300 K": {"pure": 75.5, "with_defects": 26.3}}, "below_which_half_of_the_heat_is_carried_by_relaxation_times_at_300_K": {"frequency_THz": {"pure": 2.2}, "free_path_nm": {"pure": 810}}, "mean_scattering_rates_of_phonons_at_300_K_per_ns": {"0.5 THz": {"by_the_defects": 0.035, "by_their_bonds_alone": 0.034, "in_the_pure_crystal": 0.68}, "1 THz": {"by_the_defects": 0.71, "by_their_bonds_alone": 0.7, "in_the_pure_crystal": 1.9}, "1.5 THz": {"by_the_defects": 7.2, "by_their_bonds_alone": 7.1, "in_the_pure_crystal": 2.6}, "2 THz": {"by_the_defects": 92, "by_their_bonds_alone": 90, "in_the_pure_crystal": 3.8}, "3 THz": {"by_the_defects": 71, "by_their_bonds_alone": 67, "in_the_pure_crystal": 22}, "4 THz": {"by_the_defects": 56, "by_their_bonds_alone": 56, "in_the_pure_crystal": 30}}}, "lowest_resonance": {"frequency_THz": 2.1}, "the_guest's_neighbours": [{"to": "2 Si", "distance_Å": 1.84, "stretching_constant_eV_per_Å2": 13.6}, {"to": "1 Ge", "distance_Å": 1.87, "stretching_constant_eV_per_Å2": 16.7}], "principal_stiffnesses_against_moving_that_atom_alone_eV_per_Å2": {"C": [3.6, 22.0, 28.4]}}, "PBEsol": {"mean_conductivity_at_300_K_without_free_carriers_W_per_m_K": {"pure": 107, "1e17 per cm³": 106, "1e18 per cm³": 99.9, "1e19 per cm³": 75.9, "1e20 per cm³": 38.9, "1e21 per cm³": 15.4}, "defects_per_cm3_that_lower_it_by": {"a tenth": 1.6e+18, "half": 4e+19}, "with_1e20_defects_per_cm3": {"fall_at_300_K_percent": 64, "added_thermal_resistivity_at_300_K_m_K_per_kW": 16, "conductivity_at_300_K_with_part_of_the_scattering_W_per_m_K": {"the change of the bonds alone, as if the guest had no mass": 39.0}, "other_conductivities_W_per_m_K": {"at 200 K": {"pure": 168, "with_defects": 54.7}, "at 400 K": {"pure": 77.5, "with_defects": 31.3}, "at 600 K": {"pure": 48.1, "with_defects": 23.2}, "with boundaries that limit free paths to 20 nm, at 300 K": {"pure": 9.7, "with_defects": 7.05}, "with boundaries that limit free paths to 100 nm, at 300 K": {"pure": 26.1, "with_defects": 13.3}, "with boundaries that limit free paths to 1000 nm, at 300 K": {"pure": 61.0, "with_defects": 21.2}}, "below_which_half_of_the_heat_is_carried_by_relaxation_times_at_300_K": {"frequency_THz": {"pure": 1.9}, "free_path_nm": {"pure": 840}}, "mean_scattering_rates_of_phonons_at_300_K_per_ns": {"0.5 THz": {"by_the_defects": 0.058, "by_their_bonds_alone": 0.058, "in_the_pure_crystal": 0.9}, "1 THz": {"by_the_defects": 1.3, "by_their_bonds_alone": 1.3, "in_the_pure_crystal": 2.1}, "1.5 THz": {"by_the_defects": 26, "by_their_bonds_alone": 26, "in_the_pure_crystal": 2.7}, "2 THz": {"by_the_defects": 98, "by_their_bonds_alone": 95, "in_the_pure_crystal": 7.5}, "3 THz": {"by_the_defects": 67, "by_their_bonds_alone": 66, "in_the_pure_crystal": 34}, "4 THz": {"by_the_defects": 60, "by_their_bonds_alone": 60, "in_the_pure_crystal": 35}}}, "lowest_resonance": {"frequency_THz": 1.8}, "the_guest's_neighbours": [{"to": "2 Si", "distance_Å": 1.83, "stretching_constant_eV_per_Å2": 14.5}, {"to": "1 Ge", "distance_Å": 1.89, "stretching_constant_eV_per_Å2": 14.9}], "principal_stiffnesses_against_moving_that_atom_alone_eV_per_Å2": {"C": [2.5, 19.3, 30.2]}}}, "agreement": "At 300 K, 1e20 of these defects per cm³ lower the mean conductivity by 63% in r²SCAN, 63% in HSE06 and 64% in PBEsol. So the methods roughly agree on the added resistivity, whose largest value is 1.28 times the smallest. The lowest resonance is at 2.1 THz in r²SCAN, 2.1 THz in HSE06 and 1.8 THz in PBEsol.", "structure": {"host": {"cell_in_Å": {"r²SCAN": {"a": 5.553}, "HSE06": {"a": 5.546}, "PBEsol": {"a": 5.56}}, "sites_in_r²SCAN": [["Ge", "4a", 0.0, 0.0, 0.0], ["Si", "4c", 0.25, 0.25, 0.25]], "starting_structure": "a calculated one from the Materials Project"}, "the_guest's_place_in_r²SCAN_as_fractions_of_the_cell": [0.0, 0.301, 0.5], "nearby_atoms_in_r²SCAN_in_Å_from_the_guest_with_x_along_a_and_y_in_the_plane_of_a_and_b": [["C", 0.0, 0.0, 0.0], ["Si", -1.25, -0.53, 1.25], ["Si", 1.25, -0.53, -1.25], ["Ge", 0.0, 1.88, 0.0], ["Ge", 0.04, -1.77, 2.83], ["Ge", -2.83, -1.77, -0.04], ["Ge", 2.83, -1.77, 0.04], ["Ge", -0.04, -1.77, -2.83], ["Si", 1.53, 2.74, 1.53], ["Si", -1.53, 2.74, -1.53], ["Si", 1.42, -3.14, 1.42], ["Si", -1.42, -3.14, -1.42], ["Ge", 2.62, 1.07, -2.62], ["Ge", -2.62, 1.07, 2.62], ["Ge", 2.77, 1.09, 2.77], ["Ge", -2.77, 1.09, -2.77]]}, "notes": {"on all the methods": ["These values are for this defect alone, spread at random, with no clusters or precipitates. The higher concentrations may be far more than the crystal can dissolve.", "A charged defect comes with free carriers or with other defects that balance its charge, and their own scattering is left out, as is any heat that carriers conduct. For a shallow dopant, the free carriers can scatter more than the dopant does.", "Scattering by the defect's spin, or by its hopping between equivalent distortions, is left out.", "Spin–orbit coupling is left out.", "In r²SCAN, the added resistivity at 1e20 per cm³ changes by 1.4% without the finest mesh of wavevectors, by relaxation times, and by 1.9% if the second neighbours' own force constants come from the strain alone.", "In the small supercell, one k-point leaves a force of up to 0.28 eV/Å in r²SCAN on the structure that was relaxed with several. So the defect feels its periodic images strongly there, and the other methods' differences from r²SCAN are less sure.", "The real material's atoms are disordered, which scatters phonons strongly. This ordered model conducts much better, so a defect lowers its conductivity by a larger share.", "The pure crystal's own force constants and scattering rates were calculated once beforehand, in 105 core-hours, which the runs below leave out.", "VASP prints its BRMIX warning once in a charged cell's first, rough run, since that starts from neutral atoms' density. That one is harmless."], "on r²SCAN": ["Left free, it lost some of the symmetry of r²SCAN's structure in the small supercell, but gained only 1 meV by that. The single k-point lacks that symmetry too and is the likely cause, so it was relaxed again with the symmetry held, and that is the structure used."]}, "run_times": ["r²SCAN relaxation in VASP, 3 runs (65 to 217 atoms): 445 to 1,097 s each on 32 vCPUs (AMD EPYC, Intel Xeon).", "r²SCAN relaxation in VASP (65 atoms): 86 s on 16 vCPUs (AMD EPYC).", "r²SCAN force constants in VASP, 2 runs (65 atoms): 680 to 1,871 s each on 16 vCPUs (AMD EPYC, Intel Xeon).", "the change in the force constants, and the supercell's stability, 4 runs: 1 to 3 s each on 4 vCPUs (AMD EPYC, Intel Xeon).", "r²SCAN force constants in VASP, 4 runs (217 atoms): 1,649 to 2,644 s each on 32 vCPUs (AMD EPYC, Intel Xeon).", "the change in the force constants, matched between the supercells, 3 runs: 1 s each on 4 vCPUs (Intel Xeon).", "the T-matrix, and the Boltzmann equation in phono3py, 3 runs: 268 to 335 s each on 16 vCPUs (Intel Xeon).", "the scattering's phase shifts, for any resonances, 3 runs: 59 to 82 s each on 16 vCPUs (AMD EPYC, Intel Xeon).", "HSE06 relaxation in VASP (65 atoms): 772 s on 16 vCPUs (AMD EPYC).", "HSE06 single point, with the orbitals' phases, in VASP (65 atoms): 341 s on 16 vCPUs (Intel Xeon).", "HSE06 force constants in VASP, 4 runs (65 atoms): 1,007 to 1,625 s each on 16 vCPUs (AMD EPYC, Intel Xeon).", "PBEsol relaxation in VASP (65 atoms): 202 s on 16 vCPUs (Intel Xeon).", "PBEsol force constants in VASP (65 atoms): 785 s on 16 vCPUs (AMD EPYC)."]}